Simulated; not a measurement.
{"step": "HCOOH* → HCO* + OH*", "covered_by": "dmpd*, 2 in the cell, or 1.2 a nm²", "abbreviations": {"dmpd": "2,4-dimethylpentadienyl, C7H11"}, "face": "Ru(10-15)", "about": "Part of a network of reactions for the thermal atomic layer deposition of Ru on itself. The slab was cut from the crystal at rev-vdW-DF2's lattice (a = 2.711, c = 4.276 Å), and is 7.2 Å thick, with its lowest 50% of atoms held. It has narrow (0001) terraces, between steps of both close-packed sorts. In rev-vdW-DF2's tests of this slab with Cl, CO and an adatom, a finer k-mesh than the energies' moved an energy of adsorption by up to 0.01 eV (0.6%), a wider cell (where the site was the same) by 0.01 eV (0.6%), and more held layers by 0.13 eV (7.0%), where the percentages are of those energies' mean size.", "method": "Plane-wave PAW DFT in our DFT code. rev-vdW-DF2 made the structures and vibrations, from starts that learned potentials proposed, and r²SCAN+rVV10, optB88-vdW and RPBE are single points on those structures. optB88-vdW is close kin to rev-vdW-DF2, so their agreement shows little. RPBE has no dispersion, so it binds large fragments too weakly, to the slab and to each other. A star marks what is adsorbed. Energies are electronic, with no zero-point energy unless they say so. PET-MAD ran with D3 dispersion. The slab is Ru100, with its lowest 50 atoms held, in a cell of 1.69 nm² by 25 Å, with a dipole correction. Its k-mesh is 2×2 shifted for structures and 2×2 shifted for energies, which are extrapolated from a Gaussian smearing of 0.2 eV. Each energy had a search for lower electronic states. rev-vdW-DF2's also tested for a magnet, and the other methods have spin only where it found one. In a bond or a structure the slab's atoms are marked (s) and the layer's (l), and z is from the slab's highest atom under the layer alone. Atoms count as bonded within 1.22 times the sum of their covalent radii plus 0.1 Å, and hollows of different stacking aren't told apart. Wavenumbers are with the slab held still, so by the reduced mass the stretch of a bond to one of its atoms is too low, by up to about half where that atom is much the lighter. The layer is held still too, so the stretch of a heavy atom's bond to one of its light atoms can be several times too low. The layer's copies are spectators, and whatever the equation names is added to them. Every structure has that same count, which stay whole on the slab but are arranged anew, and its energy is taken against the layer alone, as its own search arranged it, which needn't be the lowest way. What is added can squeeze the spectators into the rest of a small cell, which can cost more than on a wide face at this coverage. Only a metal atom that is added, bare or in a complex, may bond to spectators, and not if one of its ligands is their like. Any other bond to one counts as another species, and so as another step. Whether such a layer would form, or last at a process's temperature, isn't tested here. Each reactant and product is at its lowest found, in a cell of its own with the whole layer.", "the_layer_alone_in_rev-vdW-DF2": {"copies_by_their_bonds": {"C to 1 Ru (×3); C to 2 Ru (×2)": 1, "C to 1 Ru (×2); C to 2 Ru (×3)": 1}}, "search": "The learned potential PET-MAD began 18 scans and 40 guesses with the bonds half made, tried tops in 112 further arrangements of the spectators, and refined the lowest. DFT tried 3 of its lowest paths, and a lower one may exist. Moves between sites, of the spectators too, are taken to be faster than the step.", "known_errors": ["Against 15 barriers of small molecules on Ru, Rh, Ir and NiAl, derived from measurements (three are those of functionals that match molecular beams, one of them RPBE), the mean absolute error was 0.41 eV (46% of the mean size) in rev-vdW-DF2, 0.50 (55%) in r²SCAN+rVV10, 0.35 (39%) in optB88-vdW and 0.16 (18%) in RPBE. On average rev-vdW-DF2 put the 7 from the gas 0.56 eV (77%) too low, the 5 splittings on the surface 0.29 eV (31%) too low and the 3 recombinations 0.28 eV (22%) too high. In rev-vdW-DF2, 29 differences between them of over 0.2 eV (0.87 on average) were 58% off, and 86% had the right sign. So rev-vdW-DF2 missed our pass mark (0.2 eV and 25%, with differences under 50% off and 85% right in sign). RPBE met it. Trends between faces are barely tested. No measured case had a halogen, a precursor or a large ligand, or was on Mo or a silicide.", "That check is of clean faces. Among spectators only two values were checked, water's binding among O on Ru and CO's barrier to burning among O on Rh (with 0.44 of a layer, against the measured 0.5), and the mean absolute error was 0.18 eV (20% of the mean size) in rev-vdW-DF2, 0.33 (37%) in r²SCAN+rVV10, 0.18 (21%) in optB88-vdW and 0.27 (30%) in RPBE. These are too few for a pass.", "A lower arrangement may exist. A fragment that is no step's reactant has seldom had such a start.", "Of 161 random states and tops on covered faces, a search twice as long from another seed found one lower by over 0.1 eV for 29 (18%), by 1.12 eV at most, and only a higher one for 25. It found one for 1 of the 2 that had none.", "In 14 random cases with no spin in the narrower cells, VASP's r²SCAN+rVV10 gave the saddles' heights over their two ends within 0.008 eV of this program's on average (1.0% of their mean size), and 0.04 eV at worst."], "outcome": "The top is a saddle that was converged on DFT's forces, with a negative curvature along its mode. DFT relaxations from its two sides gave the structures before and after it. Those could stop at 0.05 eV/Å, so either may be a shelf and no true minimum.", "top_above_the_reactants_eV": {"covered": {"rev-vdW-DF2": 0.45, "r²SCAN+rVV10": 0.49, "optB88-vdW": 0.39, "RPBE": 0.47, "range": "0.10 eV, 22% of their mean size (0.10 eV without RPBE)"}, "clean": {"rev-vdW-DF2": 0.44, "r²SCAN+rVV10": 0.48, "optB88-vdW": 0.39, "RPBE": 0.43}}, "top_above_the_free_molecule_eV": {"covered": {"rev-vdW-DF2": -0.78, "r²SCAN+rVV10": -0.97, "optB88-vdW": -0.93, "RPBE": 0.03, "range": "1.00 eV, 148% of their mean size (0.19 eV without RPBE)", "signs": "too near zero to tell"}, "clean": {"rev-vdW-DF2": -0.87, "r²SCAN+rVV10": -1.12, "optB88-vdW": -0.9, "RPBE": -0.1}}, "top_above_the_products_eV": {"covered": {"rev-vdW-DF2": 1.51, "r²SCAN+rVV10": 1.7, "optB88-vdW": 1.31, "RPBE": 1.26, "range": "0.44 eV, 30% of their mean size (0.39 eV without RPBE)"}, "clean": {"rev-vdW-DF2": 1.48, "r²SCAN+rVV10": 1.64, "optB88-vdW": 1.36, "RPBE": 1.17}}, "reaction_energy_eV": {"covered": {"rev-vdW-DF2": -1.06, "r²SCAN+rVV10": -1.21, "optB88-vdW": -0.92, "RPBE": -0.79, "range": "0.42 eV, 42% of their mean size (0.29 eV without RPBE)", "signs": "agree"}, "clean": {"rev-vdW-DF2": -1.05, "r²SCAN+rVV10": -1.16, "optB88-vdW": -0.97, "RPBE": -0.74}}, "rise_of_the_top_from_the_clean_face_eV": {"rev-vdW-DF2": 0.09, "r²SCAN+rVV10": 0.15, "optB88-vdW": -0.03, "RPBE": 0.13, "range": "0.18 eV, of values near zero (0.18 eV without RPBE)", "signs": "too near zero to tell"}, "rates": {"about": "By transition-state theory, at kT/h over the highest in free energy of the top and the two sides, with no tunnelling, diffusion or count of equivalent paths. Where two fragments meet, a constant is per site, and is to be multiplied by both coverages. The adsorbate's atoms vibrate harmonically on a rigid slab, with imaginary modes and those under 50 cm⁻¹ raised to that, which understates the entropy of what is loosely bound. They leave out the layer's own vibrations and the entropy of its arrangements.", "°C": [200, 300, 400], "forward": {"rev-vdW-DF2_zero_point_change_to_the_top_eV": -0.08, "rev-vdW-DF2_prefactor_over_the_top_at_300_°C_per_s": "9.7e+12", "log10_rate_constant_per_s": {"rev-vdW-DF2": [9.0, 9.7, 10.3], "r²SCAN+rVV10": [8.6, 9.4, 10.0], "optB88-vdW": [9.6, 10.3, 10.7], "RPBE": [8.8, 9.6, 10.1], "range": [1.0, 0.9, 0.7], "range_without_RPBE": [1.0, 0.9, 0.7]}}, "backward": {"rev-vdW-DF2_zero_point_change_to_the_top_eV": 0.05, "rev-vdW-DF2_prefactor_over_the_top_at_300_°C_per_s": "1.6e+13", "log10_rate_constant_per_s": {"rev-vdW-DF2": [-3.5, -0.5, 1.5], "r²SCAN+rVV10": [-5.5, -2.2, 0.1], "optB88-vdW": [-1.3, 1.2, 3.0], "RPBE": [-0.8, 1.7, 3.4], "range": [4.7, 3.9, 3.3], "range_without_RPBE": [4.2, 3.4, 2.9]}}, "from_the_gas": {"about": "Of an ideal gas that is trapped at every collision, and then either leaves or takes this step, on 15 sites a nm². It assumes a free way to where the path begins, which may be a ready hole in the layer, so the real chance may be orders of magnitude lower.", "collisions_per_site_and_s_at_10_Pa": [12000.0, 11000.0, 10000.0], "log10_chance_per_collision_if_the_way_in_is_free": {"rev-vdW-DF2": [0.0, 0.0, 0.0], "r²SCAN+rVV10": [0.0, 0.0, 0.0], "optB88-vdW": [0.0, 0.0, 0.0], "RPBE": [-4.2, -4.1, -4.0], "range": [4.2, 4.1, 4.0], "range_without_RPBE": [0.0, 0.0, 0.0]}}}, "in_rev-vdW-DF2": {"apart": {"HCOOH*": "O to 1 Ru (×2); C to 1 Ru", "HCO*": "C to 3 Ru; H to 1 Ru; O to 2 Ru", "OH*": "O to 2 Ru"}, "along_the_path": {"before": {"eV_against_the_top_on_the_structures_mesh": -0.44, "parting_C2–O4_Å": 1.45, "bonded": "O to 1 Ru (×2); C to 1 Ru"}, "top": {"eV_against_the_top_on_the_structures_mesh": 0.0, "parting_C2–O4_Å": 2.1, "bonded": "O to 1 Ru (×2); C to 1 Ru"}, "after": {"eV_against_the_top_on_the_structures_mesh": -0.59, "parting_C2–O4_Å": 3.33, "bonded": "O to 1 Ru; C to 1 Ru; O to 2 Ru"}}, "at_the_top": {"bonds_to_the_slab_Å": {"O1–Ru(s)": [2.12], "C2–Ru(s)": [2.04], "O4–Ru(s)": [2.1]}, "own_bonds_Å": {"O1–C2": 1.26, "C2–H3": 1.11, "O4–H5": 0.98}, "bader_charge_e": -0.77, "bader_charges_e": {"O1": -1.09, "C2": 0.72, "H3": 0.08, "O4": -0.99, "H5": 0.52}, "work_function_eV": {"the_layer_alone": 4.01, "with_it": 4.11}, "wavenumbers_cm-1": "166i 78 133 182 280 354 384 436 536 740 815 1205 1379 2903 3611", "to_the_nearest_spectators_Å": ["O4–H(l) 2.34", "O1–H(l) 3.08"], "structure_Å": "O1 0.00 0.00 1.58; C2 0.51 -1.13 1.35; H3 0.26 -1.97 2.03; O4 2.54 -1.25 1.86; H5 2.85 -0.33 1.99; Ru(s) 0.64 1.00 -0.18; Ru(s) 1.89 -1.36 -0.13; H(l) 2.28 -3.53 2.29; H(l) -3.00 -0.56 1.98"}}, "notes": ["Some of the clean face's values are from a cell of another width."], "doubts": ["The barrier to getting through the layer from the gas has no estimate here, and may be what limits this step.", "Some of these results are doubtful; see the notes after them."], "notes_on_the_results": {"doubts": ["In rev-vdW-DF2 1 of 5 starts of HCOOH* on the clean face didn't stay as they were. The lowest of those became COOH* + H*, 0.36 eV below the given state, which may be short-lived."]}, "run_times": ["a search for a fragment's layers with the learned potential PET-MAD (190 atoms): 2,740 s on 16 vCPUs (AMD EPYC).", "anneals by molecular dynamics, and relaxations with a learned potential, and not DFT (136 atoms): 121 s on one shared H100.", "relaxations with a learned potential, and not DFT (136 atoms): 2 s on one shared H100.", "rev-vdW-DF2 relaxation of a slab in our DFT code, 4 runs (136 atoms): 371 to 714 s each on 16 vCPUs (AMD EPYC).", "rev-vdW-DF2 single point on a slab in our DFT code, with a search for lower electronic states, 3 runs (136 to 141 atoms): 202 to 1,378 s each on 16 vCPUs (AMD EPYC, Intel Xeon).", "a search for a fragment's poses with the learned potential PET-MAD (105 atoms): 786 s on 16 vCPUs (AMD EPYC).", "a search for a step's saddles with the learned potential PET-MAD, 2 runs (105 to 141 atoms): 603 to 2,764 s each on 16 vCPUs (AMD EPYC, Intel Xeon).", "a search for a fragment's poses among spectators with the learned potential PET-MAD (141 atoms): 705 s on 16 vCPUs (AMD EPYC).", "rev-vdW-DF2 search for a saddle and its ends in our DFT code, with the learned potential PET-MAD choosing the steps (141 atoms): 6,452 s on 16 vCPUs (Intel Xeon).", "r²SCAN+rVV10 single point on a slab in our DFT code, with a search for lower electronic states, 2 runs (136 to 141 atoms): 408 to 879 s each on 16 vCPUs (AMD EPYC, Intel Xeon).", "optB88-vdW single point on a slab in our DFT code, with a search for lower electronic states, 2 runs (136 to 141 atoms): 75 to 232 s each on 16 vCPUs (AMD EPYC, Intel Xeon).", "RPBE single point on a slab in our DFT code, with a search for lower electronic states, 2 runs (136 to 141 atoms): 70 to 82 s each on 16 vCPUs (AMD EPYC).", "rev-vdW-DF2 force constants of an adsorbate by finite differences in our DFT code (141 atoms): 1,038 s on 16 vCPUs (AMD EPYC)."]}